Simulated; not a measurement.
{"formula": "Ba2MgAl2As4", "space_group": "C2/m", "property": "large polarons", "method": {"name": "r²SCAN+rVV10, by Fröhlich's model and Feynman's solution of it, from the band masses, the Born charges and the vibrations at Γ, with the response to a field in r²SCAN", "program": "dft", "known_error": "In our tests on six simple semiconductors and halides, the electrons' coupling lay within 20% of the value that follows from measurements in five (listed by Devreese, arXiv:cond-mat/0004497) and was half of it in CuCl (whose measured phonon we took from memory), and holes, edges of d or f bands and compounds of Pb, Bi or Po weren't tested."}, "notes": ["Spin–orbit coupling is left out. Where an edge is made of the levels of As, other than s levels, it can change that carrier's mass severalfold, and the other values change with the mass.", "Masses are in electron masses, at the polar phonons' energy from each band edge, and α is the Fröhlich coupling. The model leaves out short-range forces, which can trap a carrier whatever its α.", "Here k is in the reciprocal vectors of the cell that is given."], "caution": "Some of these results are doubtful; see the notes after them.", "structure": {"cell": {"a": 15.778, "b": 4.043, "c": 7.562, "beta": 108.73}, "sites": [["Ba", "4i", 0.1215, 0, 0.5399], ["Mg", "2a", 0, 0, 0], ["Al", "4i", 0.3308, 0, 0.0161], ["As", "4i", 0.2133, 0, 0.1894], ["As", "4i", 0.4796, 0, 0.2329]], "relaxed_in": "r²SCAN+rVV10", "starting_structure": "a calculated one from the Alexandria database"}, "values": {"electron_frohlich_coupling": 0.897, "electron_polaron_binding_meV": 22, "electron_polaron_mass_m_e": 0.41, "hole_frohlich_coupling": null, "hole_polaron_binding_meV": null, "hole_polaron_mass_m_e": null, "mean_longitudinal_polar_phonon_meV": 24}, "ground_state": {"method": "r²SCAN+rVV10", "program": "dft", "energy_above_hull_meV_per_atom": 47, "magnetic_order": "none"}, "notes_on_the_results": {"notes": ["ε∞ is 9.52 and ε₀ is 20.1, and 1/ε∞ − 1/ε₀, as a mean over directions, is 0.0547. The longitudinal polar modes that screen most lie between 15 and 39 meV.", "Electrons, at the zone-boundary point k = (1, 0, 0): the conductivity mass is 0.33, and α uses ⟨√m⟩² = 0.44. Summed over the polar modes, α is 0.90, and with a mean phonon of 24 meV the length √(ħ/2mω) is 19.1 Å. The polaron is bound by 21.6 meV, and its mass is 0.41. With the band's anisotropy, the coupling adds to the polaron's mass, to first order, as α = 1.19 would in a round band. By direction and band, the masses run from about 0.14 to 1.4 or more, so one mass stands for them only roughly.", "Holes, at the zone-boundary point k = (0.5, 0.5, 0): the conductivity mass is 0.56, and α uses ⟨√m⟩² = 0.97. Summed over the polar modes, α is 1.31, and with a mean phonon of 24 meV the length √(ħ/2mω) is 12.7 Å. The polaron is bound by 32.4 meV, and its mass is 0.86. With the band's anisotropy, the coupling adds to the polaron's mass, to first order, as α = 2.28 would in a round band. By direction and band, the masses run from about 0.19 to 31 or more, so one mass stands for them only roughly. The band is no ellipsoid, and by a rough estimate its warping could change the polaron's mass by over a fifth. None of these numbers for the holes counts as a value, since in some directions their band turns back short of the energy at which its mass is fitted, so that the fitted masses jump from one direction to the next.", "Each band within 0.12 eV of an edge is calculated out to 0.4 Å⁻¹ from it, and interpolated smoothly between the calculated directions. The conductivity mass is from the carriers' mean squared speed in those bands, by Boltzmann's weights. Their kT is set to two fifths of the phonons' energy, so that a parabolic band's current would be carried at that energy.", "For the coupling and the range of masses, a band is taken as a parabola in each direction, which understates α and the polaron's mass where it flattens further out. Where it doesn't reach the phonons' energy, the parabola is fitted where it comes nearest to that, and is rough. In the coupling, a split-off band counts by its Boltzmann factor at 300 K, or is left out if it's over 0.04 eV away and flat in some direction. A polaron's mass is the conductivity mass times the factor that Feynman's whole solution gives for the ellipsoid that best fits its band.", "With so narrow a calculated gap, ε∞ and a light band's mass can be far off, and the polarons' values with them.", "The remaining notes are on the crystal's structure and ground state.", "At its size, the gap in r²SCAN+rVV10 is typically 20 to 40% too narrow, by our tests, and can be under half the real one."]}, "run_times": {"this_property": ["r²SCAN+rVV10 finite-difference Γ-point phonons with their ground state (9 atoms, 96 k-points): 73 s on 16 vCPUs (Intel Xeon).", "r²SCAN DFPT permittivity and Born charges with their ground state (9 atoms, 96 k-points, 432-point k-mesh for the density and further k-points of its own for the field's response): 1.7 min on 16 vCPUs (Intel Xeon).", "r²SCAN+rVV10 single point with band energies, 2 runs (9 atoms, 96 k-points): 17 s (bands at 105 k-points) and 17 s (bands at 189 k-points) on 16 vCPUs (Intel Xeon).", "Together these used 55 vCPU-minutes."]}}